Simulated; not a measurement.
{"formula": "La4SnAsSe2", "space_group": "P2/m", "property": "Mössbauer parameters", "of": {"nucleus": "119Sn"}, "method": {"name": "r²SCAN+rVV10", "program": "dft", "known_error": "In our tests its isomer shifts missed 27 measured ones by 0.12 mm/s on average, and its splittings were typically a quarter off, and too large for tin(II)."}, "notes": ["The parameters are for atoms at rest. Velocities are for the γ ray of 23.87 keV. The splitting has the sign of eQVzz, for the excited level's tabulated quadrupole moment Q of −132 mb (Stone, IAEA, INDC(NDS)-0833, 2021).", "The isomer shift is against CaSnO₃ or SnO₂, from the density at the nucleus by a straight line that is fitted to the measured shifts of 27 sites. How well it ranks similar crystals hasn't been tested.", "Spin–orbit coupling is left out, which can move the gradients at and beside Sn. In our tests it moved some heavy elements' by next to nothing, and Bi's in Bi₂Se₃ by over half."], "values": {"sites": {"Sn": {"isomer_shift_mm_per_s": 2.01, "quadrupole_splitting_mm_per_s": 0.08, "Vzz_1e21_V_per_m2": -0.91, "asymmetry": 0.76, "Vzz_axis": "along c"}}}, "structure": {"cell": {"a": 7.615, "b": 4.429, "c": 7.669, "beta": 109.61}, "sites": [["La", "2m", 0.2448, 0, 0.7427], ["La", "2n", 0.251, 0.5, 0.2561], ["Sn", "1a", 0, 0, 0], ["As", "1f", 0, 0.5, 0.5], ["Se", "1e", 0.5, 0.5, 0], ["Se", "1g", 0.5, 0, 0.5]], "relaxed_in": "r²SCAN+rVV10", "starting_structure": "a calculated one from the Alexandria database"}, "ground_state": {"method": "r²SCAN+rVV10", "program": "dft", "energy_above_hull_meV_per_atom": 25, "magnetic_order": "none"}, "notes_on_the_results": {"notes": ["At Sn, a coarser mesh of k-points changes the quadrupole splitting by 0.02 mm/s.", "By Löwdin's projections, Sn's valence shell holds 1.36 s and 3.21 p electrons, of which the p orbital along the axis of Vzz holds 1.07 electrons, and the two across it 1.07 each on average. These counts move charge from anions to cations, so they compare only between sites with like neighbours, and to about 0.03 electron. In our tests an imbalance of under 0.2 electron followed the gradient poorly. In a few test crystals an s electron was worth about +3.6 mm/s of shift, and a p electron −0.4."]}, "run_times": {"this_property": ["r²SCAN+rVV10 single point with electric field gradients, 2 runs (8 atoms): 25 s (768 k-points) and 48 s (1,764 k-points) on 16 vCPUs (AMD EPYC).", "r²SCAN+rVV10 single point (8 atoms, 384 k-points): 22 s on 16 vCPUs (AMD EPYC).", "Together these used 25 vCPU-minutes."]}}